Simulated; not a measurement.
{"formula": "Ca", "space_group": "Fm-3m", "property": "the elastic constants, and the bulk, shear and Young's moduli, in a hybrid", "method": {"name": "small strains in a hybrid, starting from the crystal as relaxed in B3LYP", "program": "dft", "run_in": "B3LYP", "as_run": ["The DFT code strained the relaxed crystal in B3LYP. Its stresses are corrected for a coarse k-mesh by runs of r²SCAN. r²SCAN has next to no gap there, so that correction is rough. With unscreened exchange a metal's shear constants may be further off."], "in_general": "The crystal is strained slightly along each independent direction, in the hybrid that relaxed it and its own magnetic order. Each cell's atoms are relaxed on a coarse k-mesh, and r²SCAN's change of stress on a fine one corrects for that, except in a magnetic or correlated insulator, or where a strain nearly closes r²SCAN's gap. The moduli are Hill's means at 0 K. The DFT code relaxes the crystal and each strained cell's atoms, and gives the stresses. Our own scripts combine them and fit the constants."}, "caution": "Some of these results are doubtful; see the notes after them.", "values": {"bulk_modulus_in_GPa": 16, "shear_modulus_in_GPa": 10, "Young's_modulus_in_GPa": 24}, "structure": {"cell": {"a": 5.58}, "sites": [["Ca", "4a", 0, 0, 0]], "relaxed_in": "B3LYP", "starting_structure": "a measured one from the Crystallography Open Database"}, "notes_on_the_results": {"notes": ["The DFT code strained the relaxed crystal in B3LYP. Its stresses are corrected for a coarse k-mesh by runs of r²SCAN. r²SCAN has next to no gap there, so that correction is rough. With unscreened exchange a metal's shear constants may be further off.", "Elastic constants in GPa (atoms relaxed under strains of about 2%): C₁₁ = 22.3, C₁₂ = 13.2, C₄₄ = 15.8.", "A polycrystal, by Hill's mean: bulk modulus 16.2 GPa, shear modulus 9.6 GPa, Young's modulus 24.1 GPa, Poisson's ratio 0.25. The crystal is so anisotropic that the mean is only a rough guide, since Reuss's and Voigt's bounds put the shear modulus between 7.9 and 11.3 GPa.", "With 1,331 k-points on the coarse mesh in place of 1,024, the bulk and shear moduli are 15.6 and 8.7 GPa, and single strains' stiffnesses move by up to 11%.", "Held at the hybrid's lattice and not its own, and with its atoms relaxed, r²SCAN gives a bulk modulus of 17.3 GPa and a shear modulus of 8.9 GPa."], "on_the_method": {"caveats": ["With 1,331 k-points on the coarse mesh in place of 1,024, the bulk and shear moduli are 15.6 and 8.7 GPa, and single strains' stiffnesses move by up to 11%."]}}, "run_times": {"this_calculation": ["r²SCAN relaxation in a fixed cell for the elastic constants (1 atom, 21×21×21 k-mesh, 1 step): 4 s on 4 vCPUs (AMD EPYC).", "r²SCAN relaxation in a fixed cell for the elastic constants, 2 runs (1 atom, 21×21×21 k-mesh, 1 step): 6 to 10 s each on 16 vCPUs (AMD EPYC).", "B3LYP relaxation in a fixed cell for the elastic constants, 2 runs (1 atom, 1,024 k-points, 1 step): 19 to 20 s each on 16 vCPUs (AMD EPYC).", "r²SCAN single point for the elastic constants, 6 runs (1 atom): from 2 s (1,024 k-points) to 8 s (21×21×21 k-mesh) on 4 vCPUs, summing to 23 s.", "B3LYP single point for the elastic constants, 2 runs (1 atom, 11×11×11 k-mesh): 43 to 49 s each on 16 vCPUs (Intel Xeon).", "Together these used 41 vCPU-minutes."]}}